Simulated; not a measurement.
{"formula": "MgV2O4", "space_group": "I4_1/a", "property": "surface energy and band edges", "of": {"face": "(0 0 1)", "terminations": ["Mg, with 2 O at 0.96 Å beneath it as cut", "2 O, with 2 V at 0.09 Å beneath it as cut"]}, "method": {"name": "r²SCAN+U (U = 1 eV on V) on a slab", "program": "dft"}, "notes": ["The cut breaks 11.1 V–O (2.00 Å) and 5.6 Mg–O (1.97 Å) bonds per nm², for the two new faces together.", "The slab's two sides differ, so its energy and stress are their means, and any pair of numbers is in the order of the terminations.", "With a U, the d or f electrons at a face may have several states, and no other was sought.", "The slab is bare and stoichiometric. A learned potential (PET-OMat) chose its cut.", "The remaining notes are on the crystal's structure and ground state.", "In our tests on oxides, the gap in r²SCAN with a U missed measured ones by 0.5 eV on average, and was about as often too wide as too narrow.", "r²SCAN+U can choose the wrong magnetic order, or give one to a crystal that really has none.", "With a U, an order of the d orbitals can distort a crystal far more than it really does."], "caution": "Some of these results are doubtful; see the notes after them.", "structure": {"origin_choice": 2, "cell": {"a": 5.991, "c": 8.342}, "sites": [["Mg", "4a", 0, 0.25, 0.125], ["V", "8d", 0, 0, 0.5], ["O", "16f", 0.0083, 0.0189, 0.7396]], "relaxed_in": "r²SCAN+U (U = 1 eV on V)", "starting_structure": "a measured one from the Crystallography Open Database", "slab": {"atoms": 84, "thickness_A": 25.0, "surface_cell": {"a": 5.99, "b": 5.99, "gamma": 90.0}}}, "values": {"mean_surface_energy_J_per_m2": null, "ionisation_energy_eV": null, "electron_affinity_eV": null}, "ground_state": {"method": "r²SCAN+U", "program": "dft", "energy_above_hull_meV_per_atom": 0, "magnetic_order": "antiferromagnetic"}, "notes_on_the_results": {"notes": ["As cut, the slab has an electric field inside, from a polar cut or from charge that passes between its sides, and it wasn't relaxed. Another termination of this face needn't have one. Such a field tilts a slab's levels, and makes its energy depend on its thickness. So its figures are unreliable, and none is given as a value.", "The remaining notes are on the crystal's structure and ground state.", "The crystal's relaxation began in space group Fd-3m with 14 atoms in the primitive cell, and didn't keep that symmetry."], "on_the_method": {"known_error": "None applies, since it gives no value."}}, "run_times": {"this_property": ["The learned potential PET-OMat, first guess at the structure, which DFT may not use (28 atoms): 11 s on 4 vCPUs (AMD EPYC).", "The learned potential PET-OMat, screening and relaxations of candidate slabs, 4 runs: from 93 s (at most 96 atoms, 1 face) to 10 min (at most 200 atoms, 9 faces) on 16 vCPUs, summing to 16 min.", "r²SCAN+U single point, with its SCF unconverged (84 atoms, 16 k-points, spin-polarised, cell with vacuum): 65 min on 16 vCPUs (AMD EPYC).", "r²SCAN+U single point, with its SCF unconverged, 2 runs (140 atoms, 8 k-points, spin-polarised, cell with vacuum): 73 to 95 min each on 32 vCPUs (AMD EPYC).", "r²SCAN+U single point, unfinished (84 atoms, 16 k-points, spin-polarised, cell with vacuum): 5.0 h on 32 vCPUs (AMD EPYC).", "r²SCAN+U single point, 10 runs (spin-polarised): from 28 s (28 atoms, 54 k-points) to 82 min (84 atoms, 16 k-points, cell with vacuum) on 16 vCPUs, summing to 2.6 h.", "r²SCAN+U single point, 2 runs (28 atoms, spin-polarised): 93 s (48 k-points) and 3.0 min (40 k-points) on 4 vCPUs (AMD EPYC).", "r²SCAN+U single point, 4 runs (spin-polarised, cell with vacuum): from 15 min (140 atoms, 9 k-points) to 2.9 h (140 atoms, 15 k-points) on 32 vCPUs, summing to 5.5 h.", "r²SCAN+U single point, out of memory (140 atoms, 8 k-points, spin-polarised, cell with vacuum): 15 s on 32 vCPUs (AMD EPYC).", "r²SCAN+U relaxation in a fixed cell, 5 runs (spin-polarised): from 5.5 min (28 atoms, 40 k-points, 8 steps) to 51 min (84 atoms, 6 k-points, cell with vacuum, 9 steps) on 16 vCPUs (AMD EPYC), summing to 1.7 h.", "r²SCAN+U relaxation in a fixed cell, 4 runs (spin-polarised, cell with vacuum): from 35 min (140 atoms, 4 k-points, 8 steps) to 2.5 h (140 atoms, 4 k-points, 10 steps) on 32 vCPUs (AMD EPYC), summing to 6.8 h.", "r²SCAN+U relaxation in a fixed cell, with its SCF unconverged, 2 runs (140 atoms, spin-polarised, cell with vacuum): 25 min (4 k-points, 2 steps) and 2.9 h (12 k-points) on 32 vCPUs (AMD EPYC).", "r²SCAN+U relaxation in a fixed cell, with its SCF unconverged (84 atoms, 4 k-points, spin-polarised, cell with vacuum): 8.5 min on 16 vCPUs (AMD EPYC).", "r²SCAN+U relaxation in a fixed cell, out of memory (140 atoms, 12 k-points, spin-polarised, cell with vacuum): 27 s on 32 vCPUs (AMD EPYC).", "r²SCAN+U single point with band energies, 3 runs (140 atoms, spin-polarised, cell with vacuum): from 68 min (9 k-points, bands at 20 k-points) to 1.8 h (15 k-points, bands at 22 k-points) on 32 vCPUs, summing to 4.5 h.", "r²SCAN+U single point with band energies (28 atoms, 32 k-points, bands at 1 k-point, spin-polarised): 77 s on 4 vCPUs (AMD EPYC).", "HSE06 single point with band energies (28 atoms, 32 k-points, bands at 2 k-points, spin-polarised): 6.6 min on 16 vCPUs (Intel Xeon).", "HSE06 single point, with its SCF unconverged, 3 runs (84 atoms, spin-polarised, cell with vacuum): from 10 min (6 k-points) to 12 min (4 k-points) on 32 vCPUs (AMD EPYC), summing to 33 min.", "HSE06 single point, 3 runs (84 atoms, spin-polarised, cell with vacuum): from 3.1 h (4 k-points) to 5.4 h (6 k-points) on 32 vCPUs (AMD EPYC), summing to 12 h.", "Together these used 1382 vCPU-hours.", "These runs were for 6 cuts of its faces together."]}}